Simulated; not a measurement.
{"formula": "La10Ga3Sb3", "space_group": "P-62m", "property": "a calculation that gave no result", "of": {"calculation": "magnetocrystalline anisotropy", "settings": {"functional": "r2SCAN", "self-consistent": false}}, "method": {"name": "magnetocrystalline anisotropy, for the crystal as relaxed in r²SCAN", "program": "dft"}, "notes": ["The remaining notes are on the crystal's structure and ground state.", "r²SCAN can give a metal moments that are too large, or that the real one lacks, and can choose the wrong order."], "caution": "The crystal's structure or ground state is in some doubt; see the notes after the results.", "structure": {"cell": {"a": 9.432, "c": 6.817}, "sites": [["La", "3f", 0.2664, 0, 0], ["La", "3g", 0.74, 0, 0.5], ["La", "4h", "1/3", "2/3", 0.2491], ["Ga", "3f", 0.6205, 0, 0], ["Sb", "3g", 0.3846, 0, 0.5]], "relaxed_in": "r²SCAN", "starting_structure": "a calculated one from the Alexandria database"}, "ground_state": {"method": "r²SCAN", "program": "dft", "energy_above_hull_meV_per_atom": 59, "magnetic_order": "ferromagnetic", "kind_of_order_is_decided_in_this_method": false}, "notes_on_the_results": {"notes": ["The anisotropy is not settled, since the spins' response to spin–orbit coupling could not be solved.", "The remaining notes are on the crystal's structure and ground state.", "The magnetic order is undecided, since the lowest states are too close to rank with confidence."]}, "run_times": {"this_calculation": ["r²SCAN single point with force-theorem magnetic anisotropy, stopped by an error (16 atoms, 96 k-points, spin-polarised): 4.0 min on 16 vCPUs (AMD EPYC)."]}}